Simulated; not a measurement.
{"formula": "Sr3PdIrO6", "space_group": "C2/c", "property": "surface energy and band edges", "of": {"face": "(1 1 0)", "terminations": ["O, with Sr at 0.09 Å beneath it as cut", "SrO, with O at 0.14 Å beneath it as cut"]}, "method": {"name": "r²SCAN on a slab, with HSE06 for the band edges that are marked so", "program": "dft", "known_error": "Magnets with a gap are untested, and on ten faces of other crystals ionisation energies were on average 0.8 eV too low in r²SCAN and 0.4 eV off in HSE06, and up to 1.7 and 1.1 too low."}, "notes": ["The slab was started in the crystal's magnetic order, and no other was tried at the face.", "The band edges are the crystal's own, and leave out the face's states in the gap, which either side may hold.", "The moments are sizes, for each element's outermost atoms, however deep those lie. Each is within a sphere whose radius is about 0.4 of its atom's shortest bond, so a change in that bond at the face changes the value by that alone.", "The cut breaks 21.8 Sr–O (2.49 to 2.81 Å), 2.2 Ir–O (2.03 Å) and 2.2 Pd–O (2.05 Å) bonds per nm², for the two new faces together.", "The slab's two sides differ, so its energy and stress are their means, and any pair of numbers is in the order of the terminations.", "The slab's atoms weren't shaken in DFT, so any distortion that orders the orbitals at the face may have been missed. In our tests with a U on six faces whose ions have a choice of orbitals, shaking lowered two surface energies, by 12 and 23%.", "The slab is bare and stoichiometric. A learned potential (PET-OMat) chose its cut and starting positions, from which r²SCAN relaxed it, with its middle held. A reconstruction may have been missed.", "The remaining notes are on the crystal's structure and ground state.", "The ground state's two gaps alone don't show whether spin–orbit coupling has inverted the bands.", "The magnetic orders were compared without spin–orbit coupling, which is strong on Ir, and can change which is lowest.", "r²SCAN can choose the wrong magnetic order, or give one to a crystal that really has none."], "caution": "Some of these results are doubtful; see the notes after them.", "structure": {"cell": {"a": 9.442, "b": 9.793, "c": 6.757, "beta": 90.35}, "sites": [["Sr", "4e", 0, 0.5978, 0.25], ["Sr", "8f", 0.1843, 0.0763, 0.6249], ["Pd", "4e", 0, 0.1804, 0.25], ["Ir", "4c", 0.25, 0.25, 0], ["O", "8f", 0.0564, 0.1652, 0.9584], ["O", "8f", 0.153, 0.4269, 0.0658], ["O", "8f", 0.2163, 0.1801, 0.2812]], "relaxed_in": "r²SCAN", "starting_structure": "a guess, made by putting other elements into another crystal's structure, and relaxing or resizing it with learned potentials", "slab": {"atoms": 66, "thickness_A": 20.4, "surface_cell": {"a": 6.76, "b": 6.8, "gamma": 89.8}}}, "values": {"mean_surface_energy_J_per_m2": 1.25, "ionisation_energy_eV": [3.57, 3.5], "electron_affinity_eV": [3.25, 3.18], "ionisation_energy_hse06_eV": [4.08, 4.31], "electron_affinity_hse06_eV": [2.5, 2.73], "empty_surface_states_below_conduction_bottom_eV": 0.21, "mean_tensile_surface_stress_averaged_over_directions_N_per_m": 0.3, "outer_atoms_move_out_from_slab_middle_A": [{"O": -0.22}, {"Sr": -0.22, "O": -0.14}], "moment_within_spheres_of_topmost_atoms_μB": [{"Ir": 0.68}, {"Ir": 0.42}], "their_moment_within_spheres_in_the_crystal_μB": [{"Ir": 0.45}, {"Ir": 0.45}]}, "ground_state": {"method": "r²SCAN", "program": "dft", "energy_above_hull_meV_per_atom": 7, "magnetic_order": "antiferromagnetic"}, "notes_on_the_results": {"notes": ["The values leave out spin–orbit coupling, which takes the crystal's gap from 0.32 to 0.27 eV, and can move both band edges. If it inverts the bands, the real face may have states that cross the gap.", "Another cut of this face gives 1.23 J/m², as the mean of its two sides.", "The remaining notes are on the crystal's structure and ground state.", "Without a U, the gap in r²SCAN of a compound with moments on an open d shell can be several times too narrow."]}, "run_times": {"this_property": ["The learned potential PET-OMat, first guess at the structure, which DFT may not use (22 atoms): 10 s on 4 vCPUs (AMD EPYC).", "The learned potential PET-OMat, screening and relaxations of candidate slabs, 3 runs (at most 96 atoms): from 73 s (1 face) to 8.5 min (15 faces) on 16 vCPUs (Intel Xeon), summing to 13 min.", "r²SCAN relaxation in a fixed cell, 8 runs (spin-polarised, cell with vacuum): from 1.7 min (66 atoms, 12 k-points, 5 steps) to 11 min (110 atoms, 12 k-points, 4 steps) on 16 vCPUs, summing to 39 min.", "r²SCAN single point, 17 runs (spin-polarised): from 22 s (22 atoms, 120 k-points) to 12 min (66 atoms, 25 k-points, cell with vacuum) on 16 vCPUs, summing to 43 min.", "r²SCAN single point with band energies, 6 runs (spin-polarised): from 12 s (22 atoms, 3×3×3 k-mesh, bands at 1 k-point) to 8.2 min (66 atoms, 25 k-points, bands at 20 k-points, cell with vacuum) on 16 vCPUs, summing to 26 min.", "HSE06 single point with band energies (22 atoms, 3×3×3 k-mesh, bands at 1 k-point, spin-polarised): 45 s on 16 vCPUs (AMD EPYC).", "HSE06 single point, 4 runs (spin-polarised, cell with vacuum): from 4.2 min (44 atoms, 9 k-points) to 10 min (66 atoms, 6 k-points) on 16 vCPUs, summing to 27 min.", "Together these used 40 vCPU-hours.", "These runs were for 4 cuts of its faces together."]}}